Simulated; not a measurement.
{"formula": "Ag2SbAsS4", "space_group": "Imma", "property": "optical response and colour of a metal", "method": {"name": "r²SCAN", "program": "dft", "known_error": "In our tests on 21 metals, its reflectance near 633 nm missed the measured one by 4 percentage points in the median, but by 19 to 28 in copper, TiN and AuAl₂, and in an earlier test by 38 in VN."}, "notes": ["The spectrum is that of independent particles, without local fields or spin–orbit coupling. The free electrons' damping isn't calculated, but taken as 0.1 eV. The transitions between bands are smeared by 0.1 eV, and their lifetimes, which would smooth peaks and dips, are left out.", "A reflectance is a flat surface's at normal incidence, and the colour is that of its mirror reflection in daylight. They and ε are means over polarisations. The film is free-standing and has that mean ε, and the sunlight is AM1.5G. The sphere is far smaller than the wavelength, and a value for a range is a mean over photon energy.", "r²SCAN puts the filled d bands of Ag too high, so any transitions from them begin too low, in a true metal by some tenths of an eV.", "The remaining notes are on the crystal's structure and ground state.", "r²SCAN puts Cu's and Ag's filled d levels too high, so such a compound's gap is typically 0.6 to 1.1 eV too narrow, and can close."], "caution": "Some of these results are doubtful; see the notes after them.", "structure": {"cell": {"a": 7.609, "b": 7.797, "c": 10.854}, "sites": [["Ag", "4a", 0, 0, 0], ["Ag", "4c", 0.25, 0.25, 0.25], ["Sb", "4b", 0, 0, 0.5], ["As", "4d", 0.25, 0.25, 0.75], ["S", "8h", 0, 0.0155, 0.7517], ["S", "8i", 0.2476, 0.25, 0.9935]], "relaxed_in": "r²SCAN", "starting_structure": "a calculated one from the Alexandria database"}, "values": {"unscreened_plasma_energy_of_free_electrons_eV": null, "polarisation_of_plasmon_and_onset": "none, as they are those of the mean ε", "lowest_plasmon_eV": null, "interband_onset_eV": 1.03, "reflectance_percent": {"450 nm": 57, "550 nm": 57, "633 nm": 55, "650 nm": 54}, "permittivity_at_633_nm": {"ε1": 34, "ε2": 24}, "interband_ε2": {"0.5 eV": 0.02, "0.75 eV": 0.04, "1 eV": 0.59, "1.25 eV": 11, "1.5 eV": 12, "2 eV": 27, "3 eV": 32, "5 eV": 4.7}, "colour_CIELAB": {"L*": 80, "a*": 0, "b*": -1, "C*": 1}, "sunlight_absorbed_by_an_opaque_piece_percent": 48, "daylight_through_a_10_nm_film_percent": 12, "width_of_hyperbolic_range_eV": 0.0, "absorption_of_a_small_sphere_in_water_um2_per_um3": {"400 to 700 nm": 6.1, "700 to 1350 nm": 1.1}, "mean_interband_ε2_from_800_to_2500_nm": 4.7}, "ground_state": {"method": "r²SCAN", "program": "dft", "energy_above_hull_meV_per_atom": 104, "magnetic_order": "none"}, "notes_on_the_results": {"notes": ["In this method it is a semimetal, whose few free carriers depend on how the Fermi level is smeared. Their plasma energy comes out about 0.4 eV (0.3 along a, 0.4 along b and 0.5 along c), which is too rough to count as a value, and the plasmon gets none either.", "Up to 8 eV, the mean ε₂ of the transitions between bands has a local peak of 32 at 2.3 eV. It first reaches 1 at 1.03 eV.", "At 633 nm, depending on the polarisation, it reflects 58% along a, 53% along b and 55% along c, a contrast of 4 points by the unrounded values.", "The absorption of a small sphere of it in water has no strong, clear peak between 0.5 and 5 eV, but rises to 102 μm² per μm³ by 5 eV. The sphere's plasmon needs ε₁ near −3.5 and a small ε₂.", "From 7.68 eV to 7.79 eV, ε₁ is negative for one polarisation and positive for another. But to count as hyperbolic it has to be larger in size than ε₂ in both, and no such range is 0.05 eV wide. Within that stretch it comes nearest at 7.73 eV, where ε is 0.10 + 2.9i along a, −0.08 + 2.7i along b and 0.03 + 2.8i along c."]}, "run_times": {"this_property": ["r²SCAN single point with independent-particle optics (16 atoms, 192 k-points, 185 bands, k·p interpolation between the k-points): 2.6 min on 4 vCPUs (AMD EPYC)."]}}